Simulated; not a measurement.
{"formula": "Eu2Ge", "space_group": "Pnma", "property": "Bader charges", "method": {"name": "r²SCAN, with Bader's analysis of the density", "program": "our DFT code", "known_error": "In our tests on over 100 crystals, our DFT code's and VASP's mean charges of an element differed by 0.01 e in the median, and by about 0.3 e at most, in perchlorates, where our DFT code's match a calculation with all the electrons."}, "notes": ["Sites are numbered by element in the order of the structure's list, and are given only where an element's atoms differ by 0.05 e or more.", "A Bader charge is not an oxidation state: in a salt it's usually smaller, and in an alloy it also counts how the atoms share the space.", "Our own script averages the atoms' charges, and gives any maximum of the density on a bond between two like atoms of a non-metal or metalloid to those atoms.", "Electrons between the atoms, as in an electride, count as an atom's unless the density has a maximum there.", "The remaining notes are on the crystal's structure and ground state.", "r²SCAN puts Eu's filled 4f levels too high, which narrows the gap of a compound of divalent Eu or closes it, and its volume can be 5% too small.", "r²SCAN can choose the wrong magnetic order in a metal."], "values": {"mean_charges_e": {"Eu": 1.09, "Ge": -2.18}, "charges_of_unlike_sites_e": {"Eu1": 1.12, "Eu2": 1.06}, "mean_basin_volumes_Å3": {"Eu": 24.2, "Ge": 41.0}}, "structure": {"cell": {"a": 7.693, "b": 4.928, "c": 9.433}, "sites": [["Eu", "4c", 0.0249, 0.25, 0.1787], ["Eu", "4c", 0.1522, 0.25, 0.5765], ["Ge", "4c", 0.2467, 0.25, 0.8922]], "relaxed_in": "r²SCAN", "starting_structure": "a measured one from the Crystallography Open Database"}, "ground_state": {"method": "r²SCAN", "program": "our DFT code", "energy_above_hull_meV_per_atom": 0, "magnetic_order": "ferromagnetic"}, "run_times": {"this_property": ["Our DFT code, r²SCAN single point with Bader charges (12 atoms, 240 k-points, spin-polarised): 92 s on 16 vCPUs (AMD EPYC)."]}}